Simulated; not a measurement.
{"formula": "MgPd", "space_group": "Pm-3m", "property": "surface energy and work function", "of": {"face": "(1 1 1)", "termination": "half a plane of Pd, with Mg at 0.91 Å beneath it as cut"}, "method": {"name": "r²SCAN on a slab", "program": "dft", "known_error": "In our r²SCAN tests, work functions were 0.2 eV too low on average and up to 0.7 (37 faces of 16 crystals), and five elements' mean surface energies within 21% of measurement; compounds' are untested."}, "notes": ["The surface stress is rough: in our test on one face of a metal, it went from 0.8 to 1.9 N/m with the mesh and the thickness.", "The cut leaves half of one plane on each side, and a face that ends in a whole plane can have very different values.", "The cut breaks 34.8 Mg–Pd (2.73 Å), 17.4 Mg–Mg (3.15 Å) and 17.4 Pd–Pd (3.15 Å) bonds per nm², for the two new faces together.", "The slab is bare and stoichiometric. A learned potential (PET-OMat) chose its cut and starting positions, from which r²SCAN relaxed it. A reconstruction may have been missed, and no other thickness was tried."], "structure": {"cell": {"a": 3.155}, "sites": [["Mg", "1a", 0, 0, 0], ["Pd", "1b", 0.5, 0.5, 0.5]], "relaxed_in": "r²SCAN", "starting_structure": "a measured one from the Crystallography Open Database", "slab": {"atoms": 36, "thickness_A": 16.4, "surface_cell": {"a": 4.46, "b": 7.73, "gamma": 90.0}}}, "values": {"surface_energy_J_per_m2": 1.41, "work_function_eV": 4.02, "tensile_surface_stress_averaged_over_directions_N_per_m": 1.2, "outer_atoms_move_out_from_slab_middle_A": {"Pd": -0.35}}, "ground_state": {"method": "r²SCAN", "program": "dft", "energy_above_hull_meV_per_atom": 0, "magnetic_order": "none"}, "notes_on_the_results": {"notes": ["Another cut of this face gives 1.46 J/m², as the mean of its two sides."]}, "run_times": {"this_property": ["The learned potential PET-OMat, first guess at the structure, which DFT may not use (2 atoms): 9 s on 4 vCPUs (AMD EPYC).", "The learned potential PET-OMat, screening and relaxations of candidate slabs, 3 runs (at most 112 atoms): from 23 s (1 face) to 43 s (7 faces) on 16 vCPUs, summing to 89 s.", "r²SCAN relaxation in a fixed cell (14 atoms, 108 k-points, cell with vacuum, 4 steps): 28 s on 4 vCPUs (Intel Xeon 6975P-C).", "r²SCAN single point, 3 runs: from 15 s (2 atoms, 7,020 k-points) to 69 s (4 atoms, 3,276 k-points) on 4 vCPUs, summing to 2.0 min.", "r²SCAN relaxation in a fixed cell, 4 runs (cell with vacuum, 4 steps): from 8 s (10 atoms, 144 k-points) to 27 s (36 atoms, 45 k-points) on 16 vCPUs (AMD EPYC), summing to 58 s.", "r²SCAN single point, 4 runs: from 14 s (2 atoms, 6,804 k-points) to 56 s (2 atoms, 6,084 k-points) on 4 vCPUs (Intel Xeon), summing to 2.3 min.", "r²SCAN single point, 3 runs (cell with vacuum): from 9 s (18 atoms, 169 k-points) to 57 s (36 atoms, 91 k-points) on 16 vCPUs, summing to 82 s.", "Together these used 81 vCPU-minutes.", "These runs were for 5 cuts of its faces together."]}}